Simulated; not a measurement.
{"formula": "TaVRh", "space_group": "Amm2", "property": "plasma frequency and Fermi velocity", "method": {"name": "r²SCAN", "program": "The DFT code and BoltzTraP2 26.3.1", "known_error": "In our tests on 28 metals, its plasma frequencies missed the measured ones by 13% in the median and were mostly too high, most of all in the magnets Fe and FeSn, at 1.7 and 2.6 times the measured."}, "notes": ["BoltzTraP2 interpolated the bands from 1353 irreducible k-points. The sums over the Fermi surface are at 300 K, without spin–orbit coupling. The plasma frequency is Drude's, unscreened. All electrons are taken to have one mean free path λ, which isn't calculated. Correlations that make electrons heavier are left out."], "structure": {"cell": {"a": 8.289, "b": 5.118, "c": 8.517}, "sites": [["Ta", "4c", 0.1817, 0, 0], ["Ta", "4c", 0.3054, 0, 0.3337], ["V", "2a", 0, 0, 0.4912], ["V", "2b", 0.5, 0, 0.8214], ["V", "4d", 0, 0.2406, 0.2534], ["Rh", "4c", 0.2487, 0, 0.6688], ["Rh", "4e", 0.5, 0.2443, 0.0592]], "relaxed_in": "r²SCAN", "starting_structure": "a calculated one, made by putting other elements into a structure from the Materials Project or the Crystallography Open Database and relaxing it with the learned potential PET-OMat"}, "values": {"plasma_frequency_eV": 2.28, "rms_fermi_velocity_1e5_m_per_s": 1.78, "resistivity_times_mean_free_path_1e-16_ohm_m2": 18.8, "lowest_plasma_frequency_eV": 2.21, "highest_plasma_frequency_eV": 2.33, "resistivity_times_mean_free_path_along_best_axis_1e-16_ohm_m2": 17.4, "resistivity_times_mean_free_path_along_worst_axis_1e-16_ohm_m2": 19.9}, "ground_state": {"method": "r²SCAN", "program": "dft", "energy_above_hull_meV_per_atom": 44, "magnetic_order": "none"}, "notes_on_the_results": {"notes": ["The plasma frequency is 2.33 eV along c, 2.31 along b and 2.21 along a, with a root mean square of 2.28. On their own k-mesh, these sums have 0.95 states per eV and atom at the Fermi level.", "The resistivity times λ is 17.4 × 10⁻¹⁶ Ω m² along c, 19.2 along b and 19.9 along a, with a harmonic mean of 18.8."]}, "run_times": {"this_property": ["r²SCAN single point with band energies, 8 runs (12 atoms, 256 k-points): from 16 s (bands at 78 k-points) to 45 s (bands at 320 k-points) on 16 vCPUs, summing to 4.4 min.", "BoltzTraP2, band interpolation and Boltzmann transport, 4 runs (12 atoms, 8 bands): from 4 s (78 irreducible k-points) to 15 s (1,353 irreducible k-points) on 4 vCPUs (AMD EPYC), summing to 29 s.", "Together these used 72 vCPU-minutes."]}}